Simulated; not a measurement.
{"formula": "Sc4CoNi2Zn", "space_group": "R-3m", "property": "altermagnetism and spin splitting", "method": {"name": "r²SCAN", "program": "dft", "known_error": "Its classing of a given order agreed with a second analysis for all 137 antiferromagnets in our tests, so it is as sure as the calculated order and structure."}, "notes": ["The remaining notes are on the crystal's structure and ground state.", "r²SCAN puts the magnetic metals Cr, Fe and Co too low in energy beside many of their compounds, so one that has been made can seem unstable, most of all where that element is among its competing phases.", "r²SCAN can give a metal moments that are too large, or that the real one lacks, and can choose the wrong order."], "structure": {"cell": {"a": 4.519, "c": 22.206}, "sites": [["Sc", "6c", 0, 0, 0.121], ["Sc", "6c", 0, 0, 0.3718], ["Co", "3a", 0, 0, 0], ["Ni", "6c", 0, 0, 0.2503], ["Zn", "3b", 0, 0, 0.5]], "relaxed_in": "r²SCAN", "starting_structure": "a calculated one from the Alexandria database"}, "values": {"is_altermagnet": false, "largest_spin_moment_within_a_sphere_μB": 1.35}, "ground_state": {"method": "r²SCAN", "program": "dft", "energy_above_hull_meV_per_atom": 25, "magnetic_order": "antiferromagnetic"}, "notes_on_the_results": {"notes": ["In the calculated order, spins are parallel out to 7.83 Å, and opposed in all of the Co–Co pairs at 7.85 Å and in none at 9.04 Å. The real crystal's pattern can be another.", "It isn't an altermagnet, since a translation takes one spin's atoms to the other's, which makes the two spins' bands the same at every k-point. None of the orders that were searched is one."]}}